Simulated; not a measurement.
{"formula": "PbTe", "space_group": "P6_3/mmc", "property": "band gap", "method": {"name": "HSE06, without phonons or spin–orbit coupling, but for the values that name the coupling", "program": "dft", "known_error": "In our tests on 56 compounds of Tl, Pb or Bi, HSE06 without spin–orbit coupling missed the measured gap by 0.5 eV on average, and was usually too wide."}, "notes": ["The change that spin–orbit coupling makes to the gap is from HSE06 made self-consistent with it.", "In our tests on 16 gaps under 4 eV, HSE06 with the coupling was 0.2 eV narrower than measured on average, and it can be 1 eV narrower in an ionic crystal."], "caution": "Some of these results are doubtful; see the notes after them.", "values": {"band_gap_eV": 0.55, "gap_type": "indirect", "valence_top_at": "Γ", "conduction_bottom_at": "M", "least_direct_gap_eV": 0.82, "least_direct_gap_at": "M", "band_gap_with_spin_orbit_eV": 0.0}, "measured": ["Measured on PbTe (rock salt, Fm-3m): band gap 0.32 eV (300 K, earlier experiment).", "Measured on PbTe (rock salt, Fm-3m): band gap 0.31 eV (300 K).", "Measured on PbTe (phase not stated): band gap 0.29 eV (300 K, thermal band gap).", "Measured on PbTe (rocksalt, Fm-3m): smallest direct gap 0.32 eV (300 K).", "Measured on PbTe (rocksalt, Fm-3m): smallest direct gap 0.32 eV (300 K, direct)."], "structure": {"cell": {"a": 4.421, "c": 8.128}, "sites": [["Pb", "2c", "1/3", "2/3", 0.25], ["Te", "2a", 0, 0, 0]], "relaxed_in": "r²SCAN+rVV10", "starting_structure": "a calculated one from the Alexandria database"}, "ground_state": {"method": "r²SCAN+rVV10", "program": "dft", "energy_above_hull_meV_per_atom": 110, "band_gap_eV": 0.38, "band_gap_with_spin_orbit_eV": 0.0, "magnetic_order": "none"}, "notes_on_the_results": {"notes": ["With the coupling, any gap is under 0.05 eV.", "The remaining notes are on the crystal's structure and ground state.", "The crystal lies 110 meV per atom above another structure of this formula, a measured one (COD 9011358) in space group Fm-3m.", "Spin–orbit coupling takes the ground state's density of states at the Fermi level from 0.00 to 0.11 per eV per atom."]}, "run_times": {"this_property": ["HSE06 single point with band energies (4 atoms, 144 k-points, bands at 3 k-points): 17 s on 16 vCPUs (AMD EPYC).", "HSE06+SOC single point (4 atoms, 144 k-points): 62 s on 16 vCPUs (AMD EPYC).", "Together these used 21 vCPU-minutes."]}}